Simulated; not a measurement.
{"formula": "Cs3Tb2Br9", "space_group": "R-3c", "property": "Bader charges", "method": {"name": "r²SCAN+rVV10, with Bader's analysis of the density", "program": "our DFT code", "known_error": "In our tests on ten compounds of lanthanides with 4f in the core, our DFT code's charge on the lanthanide was 0.03 to 0.08 e higher than VASP's, and no other element's differed by more."}, "notes": ["A Bader charge is not an oxidation state: in a salt it's usually smaller, and in an alloy it also counts how the atoms share the space.", "Our own script averages the atoms' charges, and gives any maximum of the density on a bond between two like atoms of a non-metal or metalloid to those atoms.", "The remaining notes are on the crystal's structure and ground state.", "Tb is calculated as trivalent, with its 4f electrons held in the core, so their moment and levels are left out. Its PAW file is pslibrary's, regenerated with an added f projector that was set by agreement with VASP.", "The gap in r²SCAN+rVV10 is usually too narrow, but the 4f levels that are left out, above all Pr's and Tb's, can really lie inside a wide gap, and make the real one narrower still."], "values": {"mean_charges_e": {"Cs": 0.87, "Tb": 1.99, "Br": -0.73}, "mean_basin_volumes_Å3": {"Cs": 39.2, "Tb": 16.5, "Br": 39.5}}, "structure": {"cell": {"a": 13.544, "c": 19.119}, "sites": [["Cs", "18e", 0.3375, 0, 0.25], ["Tb", "12c", 0, 0, 0.1485], ["Br", "18e", 0.8408, 0, 0.25], ["Br", "36f", 0.0067, 0.1812, 0.416]], "relaxed_in": "r²SCAN+rVV10", "starting_structure": "a measured one from the Crystallography Open Database"}, "ground_state": {"method": "r²SCAN+rVV10", "program": "our DFT code", "energy_above_hull_meV_per_atom": 0, "magnetic_order_without_4f_moments": "none"}, "run_times": {"this_property": ["Our DFT code, r²SCAN+rVV10 single point with Bader charges (28 atoms, 50 k-points): 28 s on 16 vCPUs (AMD EPYC)."]}}